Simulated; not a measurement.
{"material": "A free film of polar orthorhombic (Pca2₁) HfO2 with (111) faces, 5 layers of cations thick, at its crystal's own lattice, with 1 × (O replaced by 2 Cl) on each face of the cell", "series": ["A free film of polar orthorhombic (Pca2₁) HfO2 with (111) faces, 5 layers of cations thick, at its crystal's own lattice, with both faces ended alike. What changes is the ending.", "A free film of HfO2 with faces that come from the fluorite cube's {111}, 5 layers of cations thick, at its crystal's own lattice, with 1 × (O replaced by 2 Cl) on each face of the cell. What changes is the phase and its face.", "A free film of a compound in the phase polar orthorhombic (Pca2₁) with (111) faces, 5 layers of cations thick, at its crystal's own lattice, with 1 × (O replaced by 2 Cl) on each face of the cell. What changes is the compound."], "method": "Plane-wave PAW DFT in VASP 6.6.1, with static nuclei and a 600 eV cutoff, on a neutral periodic film of Hf20O38Cl4 with 14 Å of vacuum and a dipole correction. It was cut from the crystal's r²SCAN+rVV10 structure (indexed on a cell of 5.225, 5.015 and 5.038 Å at 90.0°, 90.0° and 90.0°), with a face of 7.108 × 7.242 Å at 60.8°. Energies are on a 1×2 k-mesh that is shifted off Γ. Levels are on a 2×2 one with Γ, which can miss a band's edge, and so are HSE06's energies, as differences from r²SCAN+rVV10's. One-shot HSE06 is HSE06's energy and levels on r²SCAN+rVV10's orbitals, without self-consistency. There is no vibrational energy, substrate or electrode. The learned potential PET-MAD, with an electrostatic term of ours, relaxed 861 arrangements of a face on 1 cut of the crystal, with the inside held, and then 47 whole films. It also relaxed 2 starts made from the forms that like films take at another thickness or strain, in a smaller cell or in a like compound. With steps from PET-MAD, r²SCAN+rVV10 relaxed 5 structures, and this is the lowest that keeps the phase. The others ended +0.01, +0.02, +0.04 and -0.10 eV from it. No larger cell was searched, and no other phase unless this film or a like one fell into it. Every atom was free, with no symmetry. The other functionals' values are single points on that structure and on its crystal's. By our own marks, a film keeps its phase if at most a twentieth of its middle layers' bonds break, as few are new, and as vectors they lie within 0.35 Å of the crystal's on average. A bond that moves by over 1.2 Å counts as broken.", "known_errors": ["We have no measured energy for this sort of ending.", "The crystals' ionisation energies in HSE06, one-shot or self-consistent, against 9 from photoemission on oxides and GaN: 7% off on average (our mark is 10%), and 3 are too large in size; the changes between them are 71% off (mark 50%), and 24 of 27 go the right way. This missed our marks.", "A search with twice the effort, from another seed, found a lower form, by over 0.02 J/m², in 3 of 34 films with an ending or moved ions that keep their phase. The largest gain was 0.09 J/m², or 8% of their mean surface energy.", "The records give the forms so found, but a film with no such start may have missed as much.", "In PBEsol, Quantum ESPRESSO's energies for each area differ from VASP's by 1.1% on average, in 82 of our bare films.", "On average over the 348 of our bare HfO2 films that had both, one-shot HSE06 differs from self-consistent HSE06 by 0.3% in the energy for each area, +0.05 eV (+0.6%) in the ionisation energy and +0.13 eV (+2.5%) in the gap.", "Another code, our DFT code, with its own PAW files, puts the polar, antipolar and tetragonal crystals' r²SCAN+rVV10 energies over the monoclinic's within 2.1 meV per cation of VASP's, and within 3.5%."], "doubts": ["Some of these results are doubtful; see the notes after them."], "thickness_at_the_crystal's_density_nm": 1.47, "r²SCAN+rVV10_phase": "Of the 53 bonds that its middle has as cut, it has broken 0, and it has made 0 new. As vectors they lie 0.18 Å from the crystal's. The coordination there is 6.5. So it keeps its phase. It is only metastable, as another film that was found lies 0.10 eV a cell (5 meV per cation) lower in r²SCAN+rVV10, at the same lattice. Of the 53 bonds that that one's middle has as cut, it has broken 0, and it has made 7 new. As vectors they lie 0.49 Å from the crystal's. The coordination there is 6.8. So it has left its phase, as it was cut. Of the compound's crystals that we calculated, each turned and strained to fit, the nearest to its middle is tetragonal (P4₂/nmc), with the atoms a root-mean-square 0.06 Å off, and the next is cubic P-43m (the rhombohedral R3m phase before any strain), at 0.17 Å.", "energies": {"about": "The film's energy over that of its crystal and the gases, for the area of its two faces, so it's their mean. The cell takes up 4 HCl and gives off 2 H2O, as free molecules at 0 K.", "excess_energy_J_per_m2": {"r²SCAN+rVV10": 1.075, "r²SCAN": 0.893, "PBEsol": 0.832, "LDA": 0.972, "one-shot HSE06": 0.779, "spread_as_percent_of_the_main_value": 28}, "the_compound's_usual_phase": "monoclinic (P2₁/c)", "the_film's_energy_over_that_phase's_crystal_and_the_gases_meV_per_cation": {"r²SCAN+rVV10": 346.2, "r²SCAN": 311.9, "PBEsol": 293.2, "LDA": 321.1, "one-shot HSE06": 290.2}, "its_own_crystal's_part_of_that_meV_per_cation": {"r²SCAN+rVV10": 44.8, "r²SCAN": 61.7, "PBEsol": 60.0, "LDA": 48.6, "one-shot HSE06": 71.9}, "coverage": "2.23 × (O replaced by 2 Cl) per nm²", "energy_of_the_change_from_the_bare_film_eV": {"for": "each (O replaced by 2 Cl)", "r²SCAN+rVV10": -1.928, "r²SCAN": -1.708, "PBEsol": -1.654, "LDA": -1.953, "one-shot HSE06": -1.62, "methods_agree_on_the_sign": "yes"}}, "r²SCAN+rVV10_stress": {"about": "The film's stress beyond its crystal's, as the mean of its two faces. It's positive where a face would shrink, and x is along the cell's first axis.", "excess_stress_N_per_m": {"xx": 0.18, "yy": 3.26, "xy": -0.45}}, "r²SCAN+rVV10_polarisation": {"the_crystal's_bound_charge_by_formal_charges": "0.91 e on each face of the cell (33 μC/cm²), positive on the bottom", "cations'_mean_shift_against_the_anions_along_x_y_and_the_normal_A": {"in_the_crystal": [0.204, -0.114, -0.168], "in_the_film's_middle": [0.172, -0.079, -0.051]}, "about_that_shift": "The film's is the crystal's, plus the mean change in each middle cation's offset from the centre of the 8 anions that are its nearest in the unstrained crystal. ", "that_shift_in_the_middle_along_the_crystal's_as_percent_of_it": 64}, "levels_eV": {"the_top's_vacuum_over_the_bottom's": {"r²SCAN+rVV10": 1.16, "r²SCAN": 1.16, "PBEsol": 1.05, "LDA": 1.05}, "about_the_edges": "Against the vacuum beside each face. The film's own edges are its last filled and first empty levels, wherever in the film they lie. The crystal's edges are those of the bulk, placed by the mean potential at the middle layers' cations, so they leave out surface states and confinement.", "the_film's_own_edges": {"r²SCAN+rVV10": {"top": {"ionisation_energy": 7.97, "electron_affinity": 4.6}, "bottom": {"ionisation_energy": 6.82, "electron_affinity": 3.44}, "gap": 3.37}, "one-shot HSE06": {"top": {"ionisation_energy": 8.66, "electron_affinity": 4.1}, "bottom": {"ionisation_energy": 7.5, "electron_affinity": 2.94}, "gap": 4.56}}, "the_crystal's_edges": {"r²SCAN+rVV10": {"top": {"ionisation_energy": 9.15, "electron_affinity": 4.17}, "bottom": {"ionisation_energy": 7.99, "electron_affinity": 3.01}, "gap": 4.98}, "one-shot HSE06": {"top": {"ionisation_energy": 9.9, "electron_affinity": 3.67}, "bottom": {"ionisation_energy": 8.74, "electron_affinity": 2.51}, "gap": 6.23}}, "change_in_the_crystal's_ionisation_energy_from_the_bare_film_as_the_faces'_mean": {"r²SCAN+rVV10": 1.17, "one-shot HSE06": 1.17, "methods_agree_on_the_sign": "yes"}}, "r²SCAN+rVV10_structure": {"about": "Coordinations are Hoppe's effective ones, with their weighted bond lengths. An anion's charge is Bader's, with its hydrogens'. A face's anions are those down to 1.2 Å under its outer layer of cations.", "space_group_within_0.05_A": "P1", "its_cut_leaves_two_like_faces": false, "the_crystal": {"coordination": 6.8, "bond_A": 2.131, "bader_charge_e": 2.67, "anions": ["4 O on 3 cations at 2.10 Å, -1.32 e", "4 O on 4 cations at 2.17 Å, -1.34 e"]}, "layers_of_cations_from_the_top": {"coordination": [5.7, 6.4, 6.5, 6.5, 5.9], "bond_A": [2.153, 2.114, 2.119, 2.117, 2.159], "bader_charge_e": [2.63, 2.67, 2.66, 2.66, 2.62]}, "spacings_between_them_A": [2.992, 2.98, 2.98, 2.912], "their_changes_from_the_crystal's_percent": [1.8, 1.4, 1.4, -0.9], "each_face's_anions_and_any_foreign_ones_inside": {"top": ["1 Cl on 1 cation at 2.37 Å, -0.63 e", "1 Cl on 3 cations at 2.80 Å, -0.69 e", "6 O on 3 cations at 2.14 Å, -1.31 e", "1 O on 4 cations at 2.16 Å, -1.32 e"], "bottom": ["1 Cl on 1 cation at 2.38 Å, -0.64 e", "1 Cl on 3 cations at 2.76 Å, -0.69 e", "4 O on 3 cations at 2.13 Å, -1.31 e", "3 O on 4 cations at 2.21 Å, -1.34 e"]}, "cell_A": [[7.108, 0.0, 0.0], [3.538, 6.319, 0.0], [0.0, 0.0, 31.1]], "fractional_positions": {"Cl": "0.8595 0.5665 0.7744; 0.3704 0.2644 0.7436; 0.8166 0.9422 0.2555; 0.5732 0.6816 0.2256", "O": "0.8054 0.2983 0.7066; 0.3157 0.8482 0.7066; 0.7879 0.8833 0.7064; 0.1636 0.6135 0.6826; 0.6769 0.6511 0.6665; 0.1468 0.2142 0.6629; 0.5484 0.2318 0.6549; 0.9674 0.9567 0.6271; 0.4254 0.6038 0.6181; 0.4776 0.9740 0.6152; 0.9855 0.5420 0.6088; 0.8158 0.3236 0.5900; 0.3426 0.3346 0.5717; 0.7906 0.8719 0.5622; 0.2073 0.9354 0.5606; 0.6079 0.6329 0.5320; 0.0765 0.3062 0.5233; 0.1433 0.6673 0.5199; 0.6501 0.2238 0.5178; 0.4767 0.0094 0.4925; 0.9994 0.0276 0.4765; 0.4497 0.5515 0.4664; 0.8674 0.6204 0.4644; 0.2557 0.3229 0.4370; 0.7473 0.9813 0.4276; 0.8085 0.3546 0.4234; 0.2994 0.9076 0.4222; 0.1445 0.6918 0.3857; 0.6505 0.7185 0.3845; 0.5229 0.3004 0.3756; 0.1217 0.2367 0.3693; 0.9027 0.0247 0.3432; 0.4533 0.6003 0.3297; 0.5034 0.0280 0.3285; 0.9292 0.6119 0.3258; 0.8116 0.3663 0.2929; 0.2348 0.9445 0.2900; 0.2949 0.4029 0.2874", "Hf": "0.9604 0.5083 0.7008; 0.9934 0.9865 0.6903; 0.4863 0.5102 0.6840; 0.4846 0.9927 0.6829; 0.1472 0.2101 0.5959; 0.6698 0.6627 0.5953; 0.6558 0.1607 0.5941; 0.1423 0.6951 0.5881; 0.3257 0.3488 0.5007; 0.3157 0.8469 0.5002; 0.8109 0.8916 0.4963; 0.8043 0.3815 0.4929; 0.9802 0.0434 0.4055; 0.4760 0.5780 0.4024; 0.9738 0.5337 0.4018; 0.4663 0.0579 0.3970; 0.1259 0.7439 0.3140; 0.6075 0.2578 0.3128; 0.1287 0.2486 0.3051; 0.6187 0.7266 0.3002"}}, "notes_on_the_results": {"doubts": ["By formal charges, the crystal's polarisation and any moved ions leave over 11 μC/cm² on each face. So its energy and stress include those of the field and the changed polarisation throughout it, and aren't its faces' own.", "No barrier towards the lower film was calculated, so this one may only rest on a shoulder on the way there."]}, "run_times": ["a crystal's r²SCAN+rVV10 relaxation in VASP, with steps from PET-MAD, 6 runs (12 atoms): 264 to 519 s each on 8 vCPUs (AMD EPYC).", "a search of the faces with the learned potential PET-MAD, 5 runs (60 to 62 atoms): 342 to 539 s each on 16 vCPUs (AMD EPYC, Intel Xeon).", "a film's r²SCAN+rVV10 relaxation in VASP, with steps from PET-MAD, 8 runs (60 to 62 atoms): 636 to 1,057 s each on 16 vCPUs (AMD EPYC, Intel Xeon).", "relaxations with the learned potential PET-MAD, 3 runs (60 to 62 atoms): 61 to 87 s each on 8 vCPUs (AMD EPYC, Intel Xeon).", "a film's single points in VASP, in r²SCAN+rVV10, r²SCAN, PBEsol and the LDA, with Bader's charges by critic2, 2 runs (60 to 62 atoms): 958 to 1,205 s each on 16 vCPUs (Intel Xeon).", "a film's one-shot HSE06 single point in VASP, after one in r²SCAN+rVV10, 2 runs (60 to 62 atoms): 1,053 to 2,105 s each on 16 vCPUs (AMD EPYC).", "a crystal's single points in VASP, in r²SCAN+rVV10, r²SCAN, PBEsol and the LDA, with Bader's charges by critic2, 2 runs (12 atoms): 207 to 257 s each on 8 vCPUs (AMD EPYC).", "a crystal's one-shot HSE06 single point in VASP, after one in r²SCAN+rVV10, 3 runs (12 atoms): 124 to 188 s each on 8 vCPUs (AMD EPYC).", "a crystal's r²SCAN+rVV10 relaxation in VASP, with steps from PET-MAD, 3 runs (12 to 24 atoms): 415 to 482 s each on 16 vCPUs (AMD EPYC).", "a crystal's single points in VASP, in r²SCAN+rVV10, r²SCAN, PBEsol and the LDA, with Bader's charges by critic2 (12 atoms): 176 s on 16 vCPUs (AMD EPYC).", "a molecule's r²SCAN+rVV10 relaxation in VASP, and its single points in the other functionals, 2 runs (2 to 3 atoms): 239 to 457 s each on 16 vCPUs (AMD EPYC)."]}